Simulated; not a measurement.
{"formula": "Bi3B5O12", "space_group": "Pnma", "property": "dielectric response", "method": {"name": "r²SCAN perturbation theory for the field, and r²SCAN+rVV10 finite displacements for the vibrations, at 0 K", "program": "dft", "known_error": "In our tests of r²SCAN on salts of Pb or Bi, without spin–orbit coupling, the static permittivity was typically 17% from the measured one and up to 68% (12 crystals), and no electronic permittivity under 10 was compared with a measurement."}, "notes": ["The indices and the reflectance, at normal incidence, hold well below the gap and above the vibrations, and the polarisability is by Clausius and Mossotti's relation. A single permittivity is a mean over directions, and the single index and the reflectance follow from the mean electronic permittivity. The principal indices are listed lowest first, and the birefringence is their spread.", "Tensors have x along a and y in the plane of a and b, and a Born tensor is that of the atom at its site's listed position, with a row for each direction of the field. An element's sites are numbered in the structure's order.", "The listed frequencies are harmonic, at Γ and transverse, with each degenerate set given once. Stability away from Γ wasn't calculated.", "The remaining notes are on the crystal's structure and ground state.", "Without spin–orbit coupling, a wide gap in r²SCAN+rVV10 of an oxide of Bi is typically within about 10% of the measured edge of absorption.", "With spin–orbit coupling a gap in r²SCAN+rVV10 is usually too narrow, so it needn't be nearer the real one than the gap without."], "caution": "The crystal's structure or ground state is in some doubt; see the notes after the results.", "structure": {"cell": {"a": 6.524, "b": 7.714, "c": 18.446}, "sites": [["Bi", "4c", 0.0374, 0.25, 0.1857], ["Bi", "8d", 0.0136, 0.5149, 0.5968], ["B", "4c", 0.2043, 0.25, 0.9888], ["B", "4c", 0.3315, 0.25, 0.4812], ["B", "4c", 0.4352, 0.25, 0.6109], ["B", "8d", 0.1285, 0.5954, 0.2313], ["O", "4c", 0.0291, 0.25, 0.0405], ["O", "4c", 0.1378, 0.25, 0.9141], ["O", "4c", 0.1849, 0.25, 0.4265], ["O", "4c", 0.276, 0.25, 0.5532], ["O", "4c", 0.3399, 0.25, 0.1476], ["O", "4c", 0.3789, 0.25, 0.7692], ["O", "8d", 0.1126, 0.5932, 0.1569], ["O", "8d", 0.1488, 0.057, 0.2666], ["O", "8d", 0.1739, 0.5914, 0.5011]], "relaxed_in": "r²SCAN+rVV10", "starting_structure": "a calculated one from the Materials Project"}, "values": {"static_permittivity": 13.7, "electronic_permittivity": 3.83, "ionic_permittivity": 9.92, "refractive_index": 1.96, "principal_refractive_indices": [1.892, 1.969, 2.005], "birefringence": 0.114, "reflectance_below_the_gap": 0.105, "electronic_polarisability_Å3_per_formula_unit": 26.9, "static_permittivity_tensor": [[9.27, 0, 0], [0, 16.3, 0], [0, 0, 15.7]], "electronic_permittivity_tensor": [[3.58, 0, 0], [0, 3.88, 0], [0, 0, 4.02]], "born_charges_e": [{"site": "Bi1", "mean": 4.03, "tensor": [[4.05, 0, -0.06], [0, 3.66, 0], [-0.65, 0, 4.38]]}, {"site": "Bi2", "mean": 4.12, "tensor": [[3.41, 0.1, 0.27], [-0.01, 4.18, 0.93], [0.26, 0.69, 4.76]]}, {"site": "B1", "mean": 2.7, "tensor": [[3.29, 0, 0.13], [0, 3.01, 0], [0.05, 0, 1.79]]}, {"site": "B2", "mean": 2.32, "tensor": [[3.45, 0, 0.13], [0, 0.74, 0], [-0.16, 0, 2.79]]}, {"site": "B3", "mean": 2.87, "tensor": [[3.06, 0, -0.54], [0, 2.63, 0], [-0.55, 0, 2.92]]}, {"site": "B4", "mean": 2.18, "tensor": [[0.65, -0.12, -0.14], [-0.16, 3.44, -0.03], [0.08, -0.08, 2.45]]}, {"site": "O1", "mean": -1.94, "tensor": [[-3.12, 0, 0], [0, -0.73, 0], [0.23, 0, -1.96]]}, {"site": "O2", "mean": -2.03, "tensor": [[-2.69, 0, -0.91], [0, -1.26, 0], [-0.95, 0, -2.15]]}, {"site": "O3", "mean": -2.13, "tensor": [[-2.6, 0, -0.9], [0, -2.13, 0], [-0.48, 0, -1.67]]}, {"site": "O4", "mean": -1.95, "tensor": [[-1.89, 0, 0.08], [0, -1.46, 0], [0.06, 0, -2.49]]}, {"site": "O5", "mean": -2.46, "tensor": [[-2.65, 0, 0.84], [0, -2.63, 0], [1.41, 0, -2.09]]}, {"site": "O6", "mean": -1.77, "tensor": [[-0.58, 0, -0.18], [0, -3.29, 0], [-0.12, 0, -1.44]]}, {"site": "O7", "mean": -1.99, "tensor": [[-1.2, 0.3, 0.04], [0.23, -2.31, 0.48], [0.13, 0.54, -2.45]]}, {"site": "O8", "mean": -2.05, "tensor": [[-1.24, -0.09, 0.08], [0.06, -2.52, 0.06], [-0.14, 0.26, -2.38]]}, {"site": "O9", "mean": -2.09, "tensor": [[-1.77, -0.82, 0.01], [-0.74, -2.07, -0.4], [0.07, 0.17, -2.42]]}], "infrared_active_frequencies_cm-1": [33, 52, 59, 67, 77, 80, 87, 90, 107, 114, 132, 133, 144, 150, 152, 162, 163, 164, 177, 193, 200, 204, 216, 219, 250, 253, 278, 291, 312, 316, 324, 337, 357, 358, 376, 389, 395, 395, 407, 437, 440, 471, 473, 473, 506, 511, 524, 540, 540, 576, 580, 620, 629, 633, 650, 651, 656, 659, 677, 690, 725, 728, 733, 740, 742, 772, 788, 836, 855, 860, 860, 897, 898, 949, 960, 1016, 1042, 1043, 1061, 1086, 1150, 1151, 1270, 1278, 1305, 1335, 1337, 1351, 1393, 1403, 1418, 1445], "permittivity_that_each_adds": [0.19, 1.01, 0.02, 0.85, 0.06, 0.0, 0.21, 0.11, 1.1, 0.01, 0.36, 0.98, 0.24, 0.72, 0.17, 0.05, 0.08, 0.01, 0.07, 0.37, 0.47, 0.15, 0.01, 0.09, 0.06, 0.22, 0.16, 0.01, 0.11, 0.14, 0.01, 0.0, 0.01, 0.0, 0.08, 0.17, 0.01, 0.0, 0.03, 0.21, 0.0, 0.0, 0.01, 0.01, 0.02, 0.02, 0.01, 0.06, 0.01, 0.0, 0.09, 0.0, 0.0, 0.0, 0.0, 0.0, 0.0, 0.02, 0.04, 0.03, 0.01, 0.02, 0.0, 0.0, 0.0, 0.07, 0.01, 0.06, 0.17, 0.0, 0.17, 0.01, 0.0, 0.04, 0.0, 0.0, 0.0, 0.02, 0.08, 0.0, 0.01, 0.04, 0.08, 0.03, 0.02, 0.01, 0.11, 0.02, 0.0, 0.04, 0.0, 0.0], "other_optical_frequencies_cm-1": [35, 40, 54, 58, 59, 59, 60, 61, 69, 73, 74, 76, 81, 82, 87, 112, 112, 113, 113, 131, 133, 137, 137, 138, 143, 146, 152, 154, 154, 159, 159, 168, 174, 188, 191, 191, 192, 193, 199, 204, 206, 207, 211, 214, 232, 235, 236, 264, 266, 279, 284, 307, 312, 317, 328, 344, 346, 361, 362, 365, 366, 368, 389, 394, 395, 397, 398, 408, 422, 425, 440, 455, 457, 461, 471, 472, 473, 498, 503, 503, 504, 524, 555, 558, 586, 591, 626, 631, 633, 633, 634, 641, 642, 643, 644, 644, 657, 678, 689, 692, 694, 698, 698, 720, 721, 731, 741, 743, 780, 784, 834, 835, 837, 855, 876, 876, 910, 914, 937, 938, 957, 958, 1013, 1013, 1016, 1038, 1039, 1066, 1067, 1152, 1156, 1254, 1258, 1276, 1276, 1279, 1334, 1335, 1337, 1338, 1367, 1387, 1388, 1422, 1446], "highest_polar_longitudinal_frequency_cm-1": 1445}, "ground_state": {"method": "r²SCAN+rVV10", "program": "dft", "energy_above_hull_meV_per_atom": 16, "magnetic_order": "none"}, "notes_on_the_results": {"notes": ["Light that passes straight through the layers has indices of 1.892 and 1.969, which differ by 0.077.", "For a field straight across the layers the static permittivity is 15.7. Of the 9.92 that the ions add to the mean permittivity, 1.10 comes from the vibration at 107 cm⁻¹ (kinetic energy 67% Bi and 27% O), 1.01 from that at 52 cm⁻¹ (82% Bi and 16% O) and 0.98 from that at 133 cm⁻¹ (60% O, 24% Bi and 16% B). The lowest vibration that adds 0.1 or more is at 33 cm⁻¹ (76% Bi and 19% O), and adds 0.19. The polar vibrations' mean frequency, weighted by what each adds and taken over inverse squares, is 97 cm⁻¹.", "The lowest optical vibration's kinetic energy is 76% Bi and 19% O, and the highest one's 78% B and 22% O.", "The structure's symmetry forbids piezoelectricity.", "The remaining notes are on the crystal's structure and ground state.", "The ground state's band edges weren't searched for again with spin–orbit coupling, so its gap with that may be too wide."]}, "run_times": {"this_property": ["r²SCAN+rVV10 finite-difference Γ-point phonons with their ground state (80 atoms, 12 k-points): 8.0 min on 16 vCPUs (AMD EPYC).", "r²SCAN DFPT permittivity and Born charges with their ground state (80 atoms, 12 k-points, further k-points of its own for the field's response): 74 s on 16 vCPUs (AMD EPYC).", "Together these used 2.5 vCPU-hours."]}}